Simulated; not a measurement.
{"formula": "Cs2TlAgBr4", "space_group": "Cmcm", "property": "electric field gradients and quadrupole couplings", "method": {"name": "r²SCAN+rVV10", "program": "dft", "known_error": "In our tests on 74 crystals, 83 quadrupole couplings of various elements lay typically 10% from the measured ones, and within 25% four times in five, though small ones can be far off."}, "notes": ["The gradients are for atoms at rest. Vzz is the tensor's principal value of largest size. A coupling is the size of eQVzz/h, for the isotope's tabulated quadrupole moment Q (Stone, IAEA, INDC(NDS)-0833, 2021). A site's number counts its element's sites in the structure's order.", "Spin–orbit coupling is left out, which can move the gradients at and beside Tl. In our tests it moved some heavy elements' by next to nothing, and Bi's in Bi₂Se₃ by over half.", "We haven't compared a gradient at Tl with measurement, so the known error doesn't cover it.", "The remaining notes are on the crystal's structure and ground state.", "r²SCAN+rVV10 puts Cu's and Ag's filled d levels too high, so such a compound's gap is typically 1 to 2 eV too narrow, and can close.", "With spin–orbit coupling a gap in r²SCAN+rVV10 is usually too narrow, so it needn't be nearer the real one than the gap without."], "caution": "The crystal's structure or ground state is in some doubt; see the notes after the results.", "structure": {"cell": {"a": 5.136, "b": 10.931, "c": 21.017}, "sites": [["Cs", "8f", 0, 0.3289, 0.0747], ["Tl", "4c", 0, 0.0579, 0.25], ["Ag", "4c", 0, 0.7543, 0.25], ["Br", "4a", 0, 0, 0], ["Br", "4c", 0, 0.353, 0.25], ["Br", "8f", 0, 0.3628, 0.6409]], "relaxed_in": "r²SCAN+rVV10", "starting_structure": "a calculated one from the Alexandria database"}, "values": {"sites": {"Cs": {"Vzz_1e21_V_per_m2": 6.53, "asymmetry": 0.7, "isotope": "133Cs", "quadrupole_coupling_size_MHz": 0.542, "highest_NQR_line_MHz": 0.11}, "Tl": {"Vzz_1e21_V_per_m2": 11.0, "asymmetry": 0.42}, "Ag": {"Vzz_1e21_V_per_m2": -8.29, "asymmetry": 0.75}, "Br1": {"Vzz_1e21_V_per_m2": 3.96, "asymmetry": 0.17, "Vzz_axis": "at 54° to its shortest bond (to Cs)", "isotope": "79Br", "quadrupole_coupling_size_MHz": 29.6, "highest_NQR_line_MHz": 14.9}, "Br2": {"Vzz_1e21_V_per_m2": 19.6, "asymmetry": 0.65, "Vzz_axis": "along a", "isotope": "79Br", "quadrupole_coupling_size_MHz": 146, "highest_NQR_line_MHz": 78.1}, "Br3": {"Vzz_1e21_V_per_m2": 15.5, "asymmetry": 0.17, "Vzz_axis": "towards a neighbouring Ag", "isotope": "79Br", "quadrupole_coupling_size_MHz": 115, "highest_NQR_line_MHz": 57.9}}}, "ground_state": {"method": "r²SCAN+rVV10", "program": "dft", "energy_above_hull_meV_per_atom": 60, "magnetic_order": "none"}, "notes_on_the_results": {"notes": ["By Löwdin's projections, Br1's p orbital along the axis of Vzz holds 1.80 electrons, and the two across it 1.83 each on average; Br2's p orbital along the axis of Vzz holds 1.74 electrons, and the two across it 1.83 each on average; Br3's p orbital along the axis of Vzz holds 1.76 electrons, and the two across it 1.84 each on average. These counts move charge from anions to cations, so they compare only between sites with like neighbours, and to about 0.03 electron. In our tests an imbalance of under 0.2 electron followed the gradient poorly.", "The remaining notes are on the crystal's structure and ground state.", "The crystal's relaxation moved far from the starting structure."]}, "run_times": {"this_property": ["r²SCAN+rVV10 single point with electric field gradients (16 atoms, 96 k-points): 19 s on 16 vCPUs (Intel Xeon).", "r²SCAN+rVV10 single point (16 atoms, 96 k-points): 29 s on 16 vCPUs (Intel Xeon).", "Together these used 13 vCPU-minutes."]}}